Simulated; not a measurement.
{"formula": "InBO3", "space_group": "R-3c", "property": "point defect", "of": {"defect": "C on O's site"}, "method": {"name": "r²SCAN supercell at one k-point, searched from several starting structures in PBEsol, relaxed in VASP, given its energies by single points in our DFT code, corrected for its size, and set against HSE06's band edges", "program": "VASP 6.6.1 for the supercells' structures, with our DFT code for their energies, our DFT code for the band edges and the permittivity, and pydefect 0.10.1 for the correction", "known_error": "Twenty-four acceptors' levels were 0.26 eV from measured ones on average, and mostly too deep; formation energies were 0.5 eV off for Schottky and Frenkel pairs, nearly all in halides, and a like calculation of neutral oxygen vacancies was 0.8 eV off. All those tests but the oxygen vacancies' had VASP's energies for the supercells, and not our DFT code's. The cells weren't relaxed again in our DFT code, which would usually change the energies only slightly. A capture's relaxation and emission peak are more sensitive to that."}, "notes": ["Charges from +4 to −2 were calculated, in a supercell of 80 atoms whose images lie 9.7 Å apart. There, at one mean-value k-point, away from Γ, VASP relaxed 20 defect structures with PBEsol, and then, with r²SCAN, the best at each charge that the defect held. A relaxation stops, often at its first step in the second functional, once it is predicted to gain under 4 meV more in the first or 8 meV in the second, and that gain is counted. One that runs out of steps may have up to 50 meV left. The size correction (after Kumagai and Oba) uses a static permittivity of 9.3 to 9.5 by axis.", "The remaining notes are on the crystal's structure and ground state.", "The gap in r²SCAN is typically 20 to 30% too narrow, by our tests."], "structure": {"cell": {"a": 4.841, "c": 15.511}, "sites": [["In", "6b", 0, 0, 0], ["B", "6a", 0, 0, 0.25], ["O", "18e", 0.2844, 0, 0.25]], "relaxed_in": "r²SCAN", "starting_structure": "a measured one from the Crystallography Open Database"}, "values": {"host_band_gap_eV": 4.7, "stable_charges": [4, 2, 1, 0, -1], "further_charges_may_be_stable": true, "transition_levels": [{"charges": "+4/+2", "above_valence_band_eV": 1.3, "below_conduction_band_eV": 3.4}, {"charges": "+2/+1", "above_valence_band_eV": 2.11, "below_conduction_band_eV": 2.6}, {"charges": "+1/0", "above_valence_band_eV": 2.75, "below_conduction_band_eV": 1.96}, {"charges": "0/-1", "above_valence_band_eV": 3.06, "below_conduction_band_eV": 1.64}], "formation_energy_with_fermi_level_at_valence_band_top_eV": {"+4": -2.96, "+3": -1.52, "+2": -0.36, "+1": 1.75, "0": 4.49, "-1": 7.55, "-2": 12.51}, "formation_energy_with_fermi_level_in_mid_gap_eV": 4.1, "growth_for_these_energies": {"favours_the_defect": "most", "chemical_potentials_from_elements_at_0_K_eV": {"C": 0.0, "O": -3.38}, "in_equilibrium_with": ["elemental C", "elemental In", "solid B₂O₃ from the Materials Project"]}, "unpaired_electrons": {"+4": 0, "+2": 0, "+1": 1, "0": 0, "-1": 1}, "capture_of_a_carrier": {"charge_before": 2, "captures": "electron", "zero_phonon_line_eV": 2.6, "relaxation_energy_eV": null, "mean_phonon_energy_meV": null, "huang_rhys_factor": null, "classical_barrier_to_nonradiative_capture_eV": null, "emission_peak_if_radiative_eV": null, "emission_width_at_300_K_eV": null}}, "ground_state": {"method": "r²SCAN", "program": "our DFT code", "energy_above_hull_meV_per_atom": 0, "magnetic_order": "none"}, "notes_on_the_results": {"notes": ["Aligned by the mean electrostatic potential, HSE06's valence-band top lies 0.83 eV below r²SCAN's, and its conduction-band bottom 0.26 eV above r²SCAN's, whose gap is 3.61 eV with the supercell's settings. Unless it is said below, a deep level stays put while those edges move, so its depth changes by that edge's shift.", "The formation energies and levels are from single points in our DFT code with r²SCAN, at the same k-point, on the structures that VASP relaxed: the perfect cell's and the defect's at charges of +4, +3, +2, +1, 0, −1 and −2. The elements' energies are our DFT code's too, as the chemical potentials are. The structures, the spins, the orbitals that decide which states count and the relaxation that follows a capture are VASP's. So are r²SCAN's own gap and band edges above.", "The level (+4/+2) takes more than one electron at once (negative U), and there the charge +3 lies 0.14 eV higher.", "At a charge of −1, with one unpaired electron and 73% of the atoms' spin on one C, it has 1 B at 1.49 Å and 2 In at 2.12 Å, where O had 1 B at 1.38 Å and 2 In at 2.17 Å. At a charge of 0, it has 1 B at 1.53 Å, 1 O at 1.57 Å and 2 In at 2.13 to 2.27 Å, where O had 1 B at 1.38 Å and 2 In at 2.17 Å, and lies 0.6 Å off the site, and one O atom has moved 0.9 Å towards the defect's site. At a charge of +1, with one unpaired electron and 49% of the atoms' spin on one C, it has 1 O at 1.44 Å, 1 B at 1.55 Å and 1 In at 2.18 Å, where O had 1 B at 1.38 Å and 2 In at 2.17 Å (of which 1 In is now 2.62 Å away), and lies 0.8 Å off the site, and one O atom has moved 0.8 Å towards the defect's site. At a charge of +2, it has 2 O at 1.46 to 1.55 Å, 1 B at 1.57 Å and 1 In at 2.17 Å, where O had 1 B at 1.38 Å and 2 In at 2.17 Å (of which 1 In is now 3.80 Å away), and lies 1.6 Å off the site. At a charge of +4, it has 2 O at 1.29 to 1.34 Å and 1 In at 2.34 Å, where O had 1 B at 1.38 Å and 2 In at 2.17 Å (of which 1 In is now 2.90 Å away and 1 B is now 2.39 Å away), and lies 0.8 Å off the site, and one B atom has moved 1.3 Å off its site.", "At a charge of −2 it or the atoms near it can rearrange, but the best such structure that was found misses being stable by 0.25 eV where it comes nearest: it has 1 B at 1.48 Å and 2 In at 2.11 Å, where O had 1 B at 1.38 Å and 2 In at 2.17 Å, and lies 0.5 Å off the site.", "At a charge of +2 the defect can capture an electron from the conduction-band bottom, which frees 2.60 eV. The energy that the atoms then give to phonons is uncertain, since before they move the captured carrier may lie partly in a band, so it isn't given, and nor is what follows from it. Any error in HSE06's gap passes into these energies.", "O₂ is taken as no richer than at 1000 K and 1 bar, and all else is at 0 K. With the Fermi level less than 0.74 eV above the valence-band top its energy is below zero, so it would form until it had pushed the Fermi level back.", "The size correction reaches 2.9 eV, so the energy at a charge of +4 and +3 is less sure. No charge more positive than +4 was calculated, though it may reach one, so a level may be missing, and the formation energy too high. Only the nearest neighbours are listed, so longer bonds may be left out. HSE06 often makes so wide a gap too narrow, by a few tenths of an eV or, in the widest, by over 2 eV, so levels may lie further from one edge or both than is given, and one just inside the true gap may be missed. The edges' error also passes into the formation energies of charged states, and of those with a shallow or localised carrier."]}, "run_times": {"this_property": ["Our DFT code, r²SCAN single point, 9 runs: from 4 s (10 atoms, 108 k-points) to 70 s (80 atoms, 1 k-point, spin-polarised, charged cell) on 4 vCPUs, summing to 6.2 min.", "Our DFT code, HSE06 single point (10 atoms, 4×4×4 k-mesh): 5 s on 16 vCPUs (AMD EPYC).", "Our DFT code, r²SCAN single point with band energies (10 atoms, 196 k-points, bands at 4 k-points): 6 s on 4 vCPUs (Intel Xeon 6975P-C).", "Our DFT code, r²SCAN DFPT Γ-point phonons, permittivity and Born charges with their ground state (10 atoms, 108 k-points, further k-points of its own for the field's response): 21 s on 4 vCPUs (Intel Xeon 6975P-C).", "pydefect, finite-size charge corrections, 27 runs: 2 to 4 s each on 4 vCPUs, summing to 59 s.", "Its runs, timed or not, include those on the perfect crystal, and any on an element, but not those behind its hull of competing phases."]}}